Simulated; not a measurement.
{"formula": "Ge7F16", "space_group": "Cc", "property": "Bader charges", "method": {"name": "r²SCAN+rVV10, with Bader's analysis of the density", "program": "our DFT code", "known_error": "In our tests on over 100 crystals, our DFT code's and VASP's mean charges of an element differed by 0.01 e in the median, and by about 0.3 e at most, in perchlorates, where our DFT code's match a calculation with all the electrons."}, "notes": ["Sites are numbered by element in the order of the structure's list, and are given only where an element's atoms differ by 0.05 e or more.", "A Bader charge is not an oxidation state: in a salt it's usually smaller, and in an alloy it also counts how the atoms share the space.", "Our own script averages the atoms' charges, and gives any maximum of the density on a bond between two like atoms of a non-metal or metalloid to those atoms.", "The remaining notes are on the crystal's structure and ground state.", "The gap of a halide in r²SCAN+rVV10 is typically 25 to 35% too narrow, by our tests."], "structure": {"cell": {"a": 17.753, "b": 7.405, "c": 10.041, "beta": 89.93}, "sites": [["Ge", "4a", 0, 0.0583, 0], ["Ge", "4a", 0.0712, 0.4144, 0.6649], ["Ge", "4a", 0.1373, 0.1462, 0.2889], ["Ge", "4a", 0.2181, 0.3239, 0.95], ["Ge", "4a", 0.282, 0.1679, 0.5973], ["Ge", "4a", 0.3529, 0.3911, 0.2349], ["Ge", "4a", 0.4257, 0.0692, 0.8897], ["F", "4a", 0.0624, 0.1428, 0.4365], ["F", "4a", 0.069, 0.3287, 0.2165], ["F", "4a", 0.0784, 0.0234, 0.7126], ["F", "4a", 0.138, 0.4568, 0.9039], ["F", "4a", 0.1598, 0.143, 0.0077], ["F", "4a", 0.2186, 0.4269, 0.1117], ["F", "4a", 0.2189, 0.2257, 0.7831], ["F", "4a", 0.2802, 0.4941, 0.3898], ["F", "4a", 0.3004, 0.1954, 0.9901], ["F", "4a", 0.338, 0.023, 0.7026], ["F", "4a", 0.3481, 0.3659, 0.6574], ["F", "4a", 0.3734, 0.136, 0.4486], ["F", "4a", 0.4312, 0.4956, 0.3457], ["F", "4a", 0.4464, 0.3779, 0.0875], ["F", "4a", 0.4896, 0.1147, 0.292], ["F", "4a", 0.4931, 0.0079, 0.0452]], "relaxed_in": "r²SCAN+rVV10", "starting_structure": "a calculated one from the Materials Project"}, "values": {"mean_charges_e": {"Ge": 1.74, "F": -0.76}, "charges_of_unlike_sites_e": {"Ge1": 1.56, "Ge2": 1.58, "Ge3": 1.53, "Ge4": 2.79, "Ge5": 1.55, "Ge6": 1.6, "Ge7": 1.57}, "mean_basin_volumes_Å3": {"Ge": 15.7, "F": 13.8}}, "ground_state": {"method": "r²SCAN+rVV10", "program": "our DFT code", "energy_above_hull_meV_per_atom": 9, "magnetic_order": "none"}, "run_times": {"this_property": ["Our DFT code, r²SCAN+rVV10 single point with Bader charges (46 atoms, 60 k-points): 62 s on 16 vCPUs (AMD EPYC)."]}}